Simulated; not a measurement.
{"material": "amorphous Ag₁₂Te₈₈", "family": "selector and phase-change alloys", "design": {"base": "Te", "second": "Ag", "second_percent": 12, "third": null, "third_percent": 0, "fourth": null, "fourth_percent": 0}, "nominal_atomic_percent": {"Ag": 12.0, "Te": 88.0}, "method": "The learned potential PET-MAD-S 1.6 cooled 6 melts of about 100 atoms (starting temperature 800 to 900 K) at 6.1 to 7.2 K/ps, under 1 GPa and with its pressure corrected to DFT's, to 45% of their starting temperature, and then to 300 K in a few ps. r²SCAN+rVV10 then relaxed each glass's atoms and volume at 0 K. The melts were cooled under a load, which was chosen to bring six trial glasses near their measured densities. So fast a quench leaves more disorder than a real glass has, and the composition may really crystallise or unmix. VASP then calculated the cells in r²SCAN+rVV10 at one k-point, without spin. A cell counts as relaxed if no force is over 0.15 eV/Å. A learned potential proposes how the ions follow a strain or a field, and directions in which it slides are pinned. That can leave one cell's modulus a fifth too high. The moduli are Voigt's averages, an upper bound. Neighbours are counted within 0.4 Å of the sum of their covalent radii but not across four-membered rings, and their means are over the atoms. The mean bond length averages each kind of bond's median. The formation energy is from the elements' crystals and molecules, whose runs had their own cutoff and k-meshes, with no correction. The electrons' responses are plain r²SCAN's. The spectrum is of independent electrons on a finer mesh, with the empty bands raised by HSE06's shift. Tauc's line is fitted where α is 100,000 to 400,000 per cm. The index is at 1550 nm, from that spectrum alone. The index leaves out the defects' absorption, below the Tauc gap or under 0.25 eV in r²SCAN. A nearly gapless cell's index can be a fifth from the others'.", "check_against_measurements": {"summary": "Against measurements on chalcogenide films and glasses, this method's mean error, and its root-mean-square error in a change, were: density 3% low and 4% (32 cases, and 1 with no value); Young's modulus 14% low and 20% (32 cases); index 7% high and 11% (18 cases); dielectric constant κ 4% high and 24% (8 cases, and 2 with no value); Tauc gap 22% low and 29% (27 cases). Over amorphous materials of all sorts, they were 1% high and 2% for 50 bond lengths, and 1% high and 13% for 53 coordination numbers. Between like materials the Tauc gap did no better than predicting no change. There were too few cases to judge dielectric constant κ. No formation energy or thermal conductivity was compared.", "properties": {"density": {"bar": "met", "least_change_taken_as_resolved": "10%"}, "Young's modulus": {"bar": "missed, with an error in a change of 20%, against a bar of 13% and 44% for predicting no change", "least_change_taken_as_resolved": "22%"}, "refractive index": {"bar": "missed, with an error in a change of 11%, against a bar of 3.5% and 22% for predicting no change", "least_change_taken_as_resolved": "13%"}, "mean bond length": {"bar": "missed, with an error in a change of 2.7% among films, against a bar of 2% and 22% for predicting no change", "least_change_taken_as_resolved": "4%"}, "mean coordination number": {"bar": "missed, with an error in a change of 13% (15% among films), against a bar of 10% and 69% for predicting no change", "least_change_taken_as_resolved": "17%"}}, "failed": {"Tauc gap, between like materials": "an error in a change of 29%, against a bar of 9% and 24% for predicting no change"}}, "density_g_per_cm3": {"mean": 6.244, "standard_error": 0.015, "cells": 6}, "youngs_modulus_gpa": {"mean": 24.188, "standard_error": 0.568, "cells": 5}, "refractive_index": {"mean": 5.402, "standard_error": 0.071, "cells": 4}, "mean_coordination": {"mean": 2.993, "standard_error": 0.029, "cells": 6}, "mean_bond_length_angstrom": {"mean": 2.873, "standard_error": 0.008, "cells": 6}, "formation_energy_ev_per_atom": {"mean": 0.093, "standard_error": 0.002, "cells": 6}, "reuss_lower_bound_on_youngs_modulus_gpa": 22.169, "neighbours": {"Ag": {"Ag": {"number": 0.194, "median_distance_angstrom": 3.034}, "Te": {"number": 4.444, "median_distance_angstrom": 2.842}}, "Te": {"Ag": {"number": 0.606, "median_distance_angstrom": 2.842}, "Te": {"number": 2.163, "median_distance_angstrom": 2.889}}}, "notes_on_the_results": {"remarks": ["Cell 1 gave no response to a field. Its gap in r²SCAN is under 0.25 eV, which is too narrow for a finite field.", "Cell 2 gave no response to a field. Its gap in r²SCAN is under 0.25 eV, which is too narrow for a finite field.", "Cell 2 gave no elastic constants. The learned potential, which proposes the ions' moves, kept sliding into other minima.", "Cell 3 gave no response to a field. Its gap in r²SCAN is under 0.25 eV, which is too narrow for a finite field.", "Cell 4 gave no response to a field. Its gap in r²SCAN is under 0.25 eV, which is too narrow for a finite field.", "HSE06's highest filled and lowest empty levels at Γ, which may be a defect's, lie 0.25, 0.25, 0.26, 0.34 eV apart in the cells. It puts the six levels on each side of the gap 0.20 eV further apart, on average, than r²SCAN does.", "No Tauc gap is given, since the fitted line ends below the cells' lowest transitions.", "The cells' own indices are 5.200, 5.480, 5.525, 5.414, and those cells' mean density is 6.241 g/cm³.", "These cells' mean spectrum absorbs at the index's wavelength (α is about 100,000 cm⁻¹), so that figure is the real part."]}, "run_times": ["melt and quench on the learned potential PET-MAD-S 1.6 (with VASP's single points, to correct its pressure), 6 runs (100 atoms): 3,008 to 6,218 s each on 4 vCPUs (AMD EPYC, Intel Xeon).", "r²SCAN+rVV10 relaxation in VASP, 6 runs (100 atoms): 990 to 3,368 s each on 16 vCPUs (AMD EPYC, Intel Xeon).", "a step, with no result, 4 runs: 112 to 160 s each on 16 vCPUs (AMD EPYC, Intel Xeon).", "r²SCAN+rVV10 elastic constants in VASP, 5 runs (100 atoms): 1,207 to 3,650 s each on 16 vCPUs (AMD EPYC, Intel Xeon).", "HSE06 levels in VASP, 4 runs (100 atoms): 255 to 461 s each on 16 vCPUs (AMD EPYC, Intel Xeon).", "r²SCAN optical spectrum in VASP, 4 runs (100 atoms): 806 to 1,224 s each on 16 vCPUs (AMD EPYC).", "r²SCAN+rVV10 elastic constants in VASP, with no result: 443 s on 16 vCPUs (AMD EPYC)."]}